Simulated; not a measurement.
{"formula": "Sc2MgHg", "space_group": "Fm-3m", "property": "Bader charges", "method": {"name": "r²SCAN, with Bader's analysis of the density", "program": "our DFT code", "known_error": "In our tests on over 100 crystals, our DFT code's and VASP's mean charges of an element differed by 0.01 e in the median, and by about 0.3 e at most, in perchlorates, where our DFT code's match a calculation with all the electrons."}, "notes": ["A Bader charge is not an oxidation state: in a salt it's usually smaller, and in an alloy it also counts how the atoms share the space.", "Our own script averages the atoms' charges, and gives any maximum of the density on a bond between two like atoms of a non-metal or metalloid to those atoms.", "Electrons between the atoms, as in an electride, count as an atom's unless the density has a maximum there.", "The values leave out spin–orbit coupling."], "caution": "The crystal's structure or ground state is in some doubt; see the notes after the results.", "values": {"mean_charges_e": {"Sc": 1.32, "Mg": 0.38, "Hg": -3.01}, "mean_basin_volumes_Å3": {"Sc": 14.2, "Mg": 16.1, "Hg": 42.8}}, "structure": {"cell": {"a": 7.042}, "sites": [["Sc", "8c", 0.25, 0.25, 0.25], ["Mg", "4a", 0, 0, 0], ["Hg", "4b", 0.5, 0.5, 0.5]], "relaxed_in": "r²SCAN", "starting_structure": "a calculated one from the Materials Project"}, "ground_state": {"method": "r²SCAN", "program": "our DFT code", "energy_above_hull_meV_per_atom": 58, "magnetic_order": "antiferromagnetic", "kind_of_order_is_decided_in_this_method": false}, "notes_on_the_results": {"notes": ["The remaining notes are on the crystal's structure and ground state.", "The magnetic order is undecided, since the lowest states are too close to rank with confidence. DFT often gives a metal weak moments that the real one lacks, so this one's may not be real.", "In its magnetic order, a distortion strains the crystal by up to 0.8%, which is averaged out in the structure that is given."]}, "run_times": {"this_property": ["Our DFT code, r²SCAN single point with Bader charges (8 atoms, 1,372 k-points, spin-polarised): 61 s on 16 vCPUs (Intel Xeon)."]}}